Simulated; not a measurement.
{"step": "AlCpCl* → Al(Cp)* + Cl*", "abbreviations": {"Cp": "cyclopentadienyl, C5H5"}, "face": "η₂-CuAl(001)", "about": "Part of a network of reactions for the thermal atomic layer deposition of CuAl on itself. The slab was cut from the crystal at rev-vdW-DF2's lattice (a = 12.064, b = 4.085, c = 6.914 Å), and is 11.3 Å thick, with its lowest 70% of atoms held and Al and Cu outermost. That cell is monoclinic, with β = 124.9°. In rev-vdW-DF2 it had the lowest surface energy of 43 endings of 6 low-index faces that aren't polar, each in its smallest cell, at chemical potentials midway between those of the film's equilibria with its two neighbouring solids. In rev-vdW-DF2's tests of this slab with Cl, CO and an adatom, a finer k-mesh than the energies' moved an energy of adsorption by up to 0.02 eV (1.6%), a wider cell (where the site was the same) by 0.01 eV (1.1%), and more held layers by 0.05 eV (3.6%), where the percentages are of those energies' mean size. The film is taken to be this form of the crystal, though it may grow in another, or be amorphous.", "method": "Plane-wave PAW DFT in our DFT code. rev-vdW-DF2 made the structures and vibrations, from starts that learned potentials proposed, and r²SCAN+rVV10, optB88-vdW and RPBE are single points on those structures. optB88-vdW is close kin to rev-vdW-DF2, so their agreement shows little, and RPBE has no dispersion, so it binds large fragments too weakly. A star marks what is adsorbed. Each fragment is alone in its cell on a clean face, where a film that grows is crowded and rough. Energies are electronic, with no zero-point energy unless they say so. The slab is Al60Cu55, with its lowest 80 atoms held, in a cell of 1.23 nm² by 30 Å, with a dipole correction. Its k-mesh is 2×2 shifted for structures and 3×3 shifted for energies, which are extrapolated from a Gaussian smearing of 0.2 eV. Each energy had a search for lower electronic states. rev-vdW-DF2's also tested for a magnet, and the other methods have spin only where it found one. Wavenumbers are with the slab held still, so by the reduced mass the stretch of a bond to one of its atoms is too low, by up to about half where that atom is much the lighter. Reactants and products are each at their lowest found, and apart, from runs that aren't among those timed here. Atoms count as bonded within 1.22 times the sum of their covalent radii plus 0.1 Å, and hollows of different stacking aren't told apart.", "search": "The learned potential PET-MAD began 18 scans and 40 guesses with the bonds half made, and refined the lowest, which it also tried at 24 other places. Another learned potential climbed from 32 copies of the lowest tops. DFT tried 4 of the lowest paths, and a lower one may exist. Moves between sites and conformers are taken to be faster than the step. One calculator jumped between all these structures, which is the likely cause of any warning on its trajectory's energy.", "known_errors": ["Against 15 barriers of small molecules on Ru, Rh, Ir and NiAl, derived from measurements (three are those of functionals that match molecular beams, one of them RPBE), the mean absolute error was 0.41 eV (46% of the mean size) in rev-vdW-DF2, 0.50 (55%) in r²SCAN+rVV10, 0.35 (39%) in optB88-vdW and 0.16 (18%) in RPBE. On average rev-vdW-DF2 put the 7 from the gas 0.56 eV (77%) too low, the 5 splittings on the surface 0.29 eV (31%) too low and the 3 recombinations 0.28 eV (22%) too high. In rev-vdW-DF2, 29 differences between them of over 0.2 eV (0.87 on average) were 58% off, and 86% had the right sign. So rev-vdW-DF2 missed our pass mark (0.2 eV and 25%, with differences under 50% off and 85% right in sign). RPBE met it. Trends between faces are barely tested. No measured case had a halogen, a precursor or a large ligand, or was on Mo or a silicide.", "In all 26 whole reactions that were checked against tabulated enthalpies (of metal halides, carbonyls and RuO₄), all four methods put the way from the gaseous precursor to the film too far uphill, by a mean 1.6 to 1.9 eV a molecule (47% to 57% of the mean size). Their spread doesn't show this error, and how it's shared among the steps is unknown.", "A random 162 steps were searched again on PET-MAD alone, about three times as hard and from another seed. In rev-vdW-DF2 its top was over 0.1 eV lower (about 14% of a typical barrier) in 24, and that much higher in 11. Only 10 of the lower ones were converged saddles that lead to the products, and those were at most 0.5 eV lower.", "As a test of the program alone, VASP made r²SCAN+rVV10 single points on the same structures for 1099 steps of smaller fragments without spin. Its barriers differed from our DFT code's by a mean 0.004 eV (0.6% of their mean size), and by at most 0.03."], "outcome": "The top is a saddle that was converged on DFT's forces, with a negative curvature along its mode. DFT relaxations from its two sides gave the structures before and after it. Those could stop at 0.05 eV/Å, so either may be a shelf and no true minimum.", "top_above_the_reactants_eV": {"rev-vdW-DF2": 0.25, "r²SCAN+rVV10": 0.36, "optB88-vdW": 0.23, "RPBE": 0.2, "range": "0.16 eV, 62% of their mean size (0.13 eV without RPBE)"}, "reaction_energy_eV": {"rev-vdW-DF2": 0.08, "r²SCAN+rVV10": 0.31, "optB88-vdW": 0.02, "RPBE": -0.1, "range": "0.41 eV, 322% of their mean size (0.29 eV without RPBE)", "signs": "differ, but only by RPBE's"}, "rates": {"about": "By transition-state theory, at kT/h over the highest in free energy of the top and the two sides, with no tunnelling, diffusion or count of equivalent paths. Where two fragments meet, a constant is per site, and is to be multiplied by both coverages. The adsorbate's atoms vibrate harmonically on a rigid slab, with imaginary modes and those under 50 cm⁻¹ raised to that, which understates the entropy of what is loosely bound.", "°C": [200, 300, 400], "forward": {"rev-vdW-DF2_zero_point_change_to_the_top_eV": 0.0, "rev-vdW-DF2_prefactor_over_the_top_at_300_°C_per_s": "2.9e+12", "log10_rate_constant_per_s": {"rev-vdW-DF2": [9.8, 10.3, 10.6], "r²SCAN+rVV10": [8.6, 9.3, 9.8], "optB88-vdW": [10.0, 10.4, 10.8], "RPBE": [10.4, 10.8, 11.0], "range": [1.8, 1.5, 1.2], "range_without_RPBE": [1.4, 1.1, 1.0]}}, "backward": {"rev-vdW-DF2_zero_point_change_to_the_top_eV": 0.01, "rev-vdW-DF2_prefactor_over_the_top_at_300_°C_per_s": "8.7e+11", "log10_rate_constant_per_s": {"rev-vdW-DF2": [10.0, 10.4, 10.6], "r²SCAN+rVV10": [11.3, 11.4, 11.4], "optB88-vdW": [9.5, 9.9, 10.2], "RPBE": [8.7, 9.2, 9.6], "range": [2.6, 2.2, 1.8], "range_without_RPBE": [1.8, 1.5, 1.2]}}}, "in_rev-vdW-DF2": {"apart": {"AlCpCl*": "Al to 1 Cu; Cl to 1 Al", "Al(Cp)*": "Al to 3 Al and 1 Cu", "Cl*": "Cl to 1 Al"}, "along_the_path": {"before": {"eV_against_the_top_on_the_structures_mesh": -0.27, "parting_Al1–Cl12_Å": 2.59, "bonded": "Al to 1 Cu; Cl to 1 Al"}, "top": {"eV_against_the_top_on_the_structures_mesh": 0.0, "parting_Al1–Cl12_Å": 5.23, "bonded": "Al to 1 Cu; Cl to 2 Al"}, "after": {"eV_against_the_top_on_the_structures_mesh": -0.15, "parting_Al1–Cl12_Å": 5.77, "bonded": "Al to 1 Al and 1 Cu; Cl to 1 Al"}}, "at_the_top": {"bonds_to_the_slab_Å": {"Al1–Cu(s)": [2.31], "Cl12–Al(s)": [2.35, 2.7]}, "own_bonds_Å": {"Al1–C2": 2.27, "Al1–C4": 2.27, "C2–C4": 1.42, "Al1–C6": 2.26, "C4–C6": 1.42, "Al1–C8": 2.25, "C6–C8": 1.43, "Al1–C10": 2.26, "C2–C10": 1.42, "C8–C10": 1.43}, "bader_charge_e": -0.27, "bader_charges_e": {"Al1": 1.36, "C2": -0.21, "C4": -0.21, "C6": -0.22, "C8": -0.22, "C10": -0.23, "Cl12": -0.86}, "work_function_eV": {"clean": 4.09, "with_it": 3.54}, "d_band_centre_of_the_bonded_atoms_when_clean_eV": -3.45, "largest_move_of_a_slab_atom_Å": 0.4, "wavenumbers_cm-1": "28i 17 31 39 79 83 88 120 209 249 252 445 576 581 794 794 816 837 840 880 887 1003 1004 1053 1056 1113 1246 1340 1341 1416 1417 3118 3134 3141 3147 3155", "structure_Å": "Al1 0.00 0.00 2.29; C2 0.98 -1.42 3.75; H3 1.94 -1.89 3.53; C4 -0.30 -1.95 3.42; H5 -0.49 -2.88 2.90; C6 -1.28 -1.01 3.85; H7 -2.36 -1.11 3.72; C8 -0.61 0.09 4.46; H9 -1.08 0.98 4.86; C10 0.79 -0.16 4.39; H11 1.58 0.50 4.75; Cl12 -1.06 5.11 2.00; Cu(s) 0.10 0.74 0.11; Al(s) -1.09 6.54 0.13; Al(s) -0.93 3.14 0.16"}}, "run_times": ["a search for a fragment's poses with the learned potential PET-MAD (127 atoms): 775 s on 16 vCPUs (Intel Xeon).", "a search for a step's saddles with the learned potential PET-MAD (127 atoms): 854 s on 16 vCPUs (AMD EPYC).", "rev-vdW-DF2 search for a saddle and its ends in our DFT code, with the learned potential PET-MAD choosing the steps, 3 runs (127 atoms): 391 to 5,023 s each on 16 vCPUs (AMD EPYC, Intel Xeon).", "rev-vdW-DF2 relaxation of a slab in our DFT code (115 atoms): 109 s on 16 vCPUs (Intel Xeon).", "rev-vdW-DF2 single point on a slab in our DFT code, with a search for lower electronic states, 3 runs (115 to 127 atoms): 36 to 521 s each on 16 vCPUs (AMD EPYC).", "r²SCAN+rVV10 single point on a slab in our DFT code, with a search for lower electronic states, 2 runs (115 to 127 atoms): 203 to 228 s each on 16 vCPUs (AMD EPYC).", "optB88-vdW single point on a slab in our DFT code, with a search for lower electronic states, 2 runs (115 to 127 atoms): 109 to 135 s each on 16 vCPUs (AMD EPYC, Intel Xeon).", "RPBE single point on a slab in our DFT code, with a search for lower electronic states, 2 runs (115 to 127 atoms): 59 to 85 s each on 16 vCPUs (AMD EPYC).", "searches for saddles and their ends with a learned potential, and not DFT (127 atoms): 22 s on one shared H100.", "rev-vdW-DF2 relaxation of a held top in our DFT code, with the learned potential PET-MAD choosing the steps (127 atoms): 176 s on 16 vCPUs (Intel Xeon).", "rev-vdW-DF2 force constants of an adsorbate by finite differences in our DFT code, 2 runs (127 atoms): 827 to 945 s each on 16 vCPUs (AMD EPYC)."]}